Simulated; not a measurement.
{"formula": "Hf4C2BiTe", "space_group": "P-6m2", "property": "orbital make-up of the electronic states", "method": {"name": "r²SCAN, with Löwdin's projections of the states", "program": "our DFT code", "known_error": "In our tests on 61 crystals, our DFT code and VASP agreed within 0.05 eV on a centre and 1 point on a share nine times in ten, but another choice of orbitals often changes a share by 10 to 60% of itself, and typically moves a centre by 0.1 eV, or by 0.3 for an early metal's d and 0.7 for a metal's p."}, "notes": ["Our DFT code projects the states on free atoms' orbitals, made orthogonal by Löwdin's method, and our own script averages over energy, so counts and shares are approximate.", "A shell's centre is the mean energy of the middle 80% of its filled states, over all its element's atoms, and its marks are the means around their 10% and 90% points. Its count includes its share of the bonds, so a formally empty shell has one too.", "Energies are from the Fermi level, and states are counted down to −17 eV. A shell may have gaps between its marks, so its centre is a mean and needn't be a level. Weight in a distant band can pull a mark far out, and the centre too.", "Densities of states are of both spins, and are converged to about 5%, except beside narrow peaks and in dips. Those at the Fermi level are averaged over about 0.1 eV, so beside a steep edge they take in its tail.", "The rest of the states lies in shells that aren't named, such as most elements' outer s, or in no orbital, as between the atoms. Most metals' empty p shells aren't projected on, so their neighbours' counts and shares take in part of that weight.", "These states are calculated without spin–orbit coupling, which would split Bi 6p, Hf 5d and Te 5p."], "structure": {"cell": {"a": 3.484, "c": 13.578}, "sites": [["Hf", "2g", 0, 0, 0.3428], ["Hf", "2h", "1/3", "2/3", 0.1722], ["C", "2i", "2/3", "1/3", 0.2565], ["Bi", "1a", 0, 0, 0], ["Te", "1d", "1/3", "2/3", 0.5]], "relaxed_in": "r²SCAN", "starting_structure": "a calculated one from the Open Quantum Materials Database"}, "values": {"filled_shells": {"Hf 5d": {"electrons_per_atom": 3.0, "centre_eV": null, "lower_mark_eV": null, "upper_mark_eV": -0.7}, "C 2p": {"electrons_per_atom": 3.4, "centre_eV": -3.9, "lower_mark_eV": -5.6, "upper_mark_eV": -2.9}, "Bi 6s": {"electrons_per_atom": 1.7, "centre_eV": -11.76, "lower_mark_eV": -13.3, "upper_mark_eV": -7.7}, "Bi 6p": {"electrons_per_atom": 3.5, "centre_eV": -3.56, "lower_mark_eV": -6.5, "upper_mark_eV": -0.9}, "Te 5s": {"electrons_per_atom": 1.6, "centre_eV": -12.8, "lower_mark_eV": -14.1, "upper_mark_eV": -9.3}, "Te 5p": {"electrons_per_atom": 4.3, "centre_eV": -4.46, "lower_mark_eV": -6.8, "upper_mark_eV": -1.6}}, "states_at_the_fermi_level_per_eV_per_atom": 0.31, "mean_states_per_eV_per_atom_in_ranges_from_the_fermi_level": {"−1.5 to 0 eV": 0.34, "−0.3 to 0 eV": 0.27, "0 to 0.3 eV": 0.33, "0 to 1.5 eV": 0.41}, "shares_at_the_fermi_level_percent": {"Hf 5d": 62, "Bi 6p": 26, "C 2p": 5, "Te 5p": 2, "Bi 6s": 1, "the rest": 3}, "states_at_the_fermi_level_per_eV_per_atom_of_its_element": {"Hf 5d": 0.38, "C 2p": 0.064, "Bi 6s": 0.017, "Bi 6p": 0.65, "Te 5s": 0.006, "Te 5p": 0.05}}, "ground_state": {"method": "r²SCAN", "program": "our DFT code", "energy_above_hull_meV_per_atom": 33, "magnetic_order": "none"}, "notes_on_the_results": {"notes": ["Part of Hf 5d lies far down, among the s bands, which pull its lower mark down to −9.4 eV, and can pull its centre too, which comes out at −3.49 eV, so neither is given as a value.", "Within 1.5 eV of the Fermi level the density of states, per eV and atom and averaged over about 0.1 eV, is highest (0.61) at +1.30 eV. Within 1.5 eV of the Fermi level it is lowest (0.26) at −0.25 eV."]}, "run_times": {"this_property": ["Our DFT code, r²SCAN single point with density of states (8 atoms, 432 k-points, 2,420-point k-mesh for the density of states): 88 s on 4 vCPUs (AMD EPYC)."]}}